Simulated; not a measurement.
{"formula": "Zn2Si2AsP3", "space_group": "C2", "property": "point defect", "of": {"defect": "Li on Zn's site"}, "method": {"name": "HSE06 supercell at one k-point, with the atoms held where r²SCAN left them after a search in PBEsol, and corrected for its size", "program": "VASP 6.6.1, with our DFT code for the band gap and the permittivities, and pydefect 0.10.1 for the correction", "known_error": "Only two deep acceptors' levels were checked, which were 0.06 and 0.13 eV deeper than measured."}, "notes": ["Charges from +1 to −1 were calculated, in a supercell of 48 atoms whose images lie 10.1 Å apart. There, at one k-point, VASP relaxed six defect structures with PBEsol, and then, with r²SCAN, the best at each charge that the defect held. A relaxation stops, often at its first step in the second functional, once it is predicted to gain under 4 meV more in the first or 8 meV in the second, and that gain is counted. One that runs out of steps may have up to 50 meV left. The size correction (after Kumagai and Oba) uses a static permittivity of 11.5 to 11.6 by axis.", "Only the nearest neighbours are listed, so longer bonds may be left out.", "A shallow level's depth isn't the hybrid's own, since the model takes its mass and permittivity from the study in r²SCAN.", "The remaining notes are on the crystal's structure and ground state.", "The gap in r²SCAN is typically 20 to 30% too narrow, by our tests."], "caution": "Some of these results are doubtful; see the notes after them.", "values": {"host_band_gap_eV": 1.9, "stable_charges": [0, -1], "transition_levels": [{"charges": "0/-1", "above_valence_band_eV": 0.04, "below_conduction_band_eV": 1.86, "kind": "shallow acceptor"}]}, "structure": {"cell": {"a": 11.867, "b": 5.424, "c": 5.443, "beta": 116.99}, "sites": [["Zn", "4c", 0.1287, 0, 0.8704], ["Si", "4c", 0.1269, 0.5136, 0.3824], ["As", "2a", 0, 0.2698, 0], ["P", "2b", 0, 0.7427, 0.5], ["P", "4c", 0.2499, 0.7595, 0.268]], "relaxed_in": "r²SCAN", "starting_structure": "a calculated one from the Materials Project"}, "ground_state": {"method": "r²SCAN", "program": "our DFT code", "energy_above_hull_meV_per_atom": 4, "magnetic_order": "none"}, "notes_on_the_results": {"notes": ["VASP then ran HSE06 on two of the defect's structures and on the perfect cell, with the atoms held. Those are the states that were stable in r²SCAN or might become so, and the hybrid hasn't tested any other charge. The valence-band top is the perfect cell's highest level, moved by r²SCAN's step from its k-point to the true top, and the gap of 1.9 eV is HSE06's by our DFT code.", "As the Fermi level rises through the gap, the defect's charge goes from 0 to −1. (0/−1) is shallow: no deeper state of its hole was found, and a hydrogen-like model with a calculated band mass of 0.35 free-electron masses binds it by roughly 0.036 eV. No positive state was found to be stable in the gap.", "Counting from the valence-band top, the study from r²SCAN's energies, in the same gap, has (0/−1) shallow, about 0.036 eV from its own band's edge by a hydrogen-like model.", "At a charge of −1, it has 3 P at 2.38 Å and 1 As at 2.43 Å, where Zn had 3 P at 2.37 Å and 1 As at 2.44 Å.", "In HSE06 some of the charge is in a band at a charge of 0, so that state is left out.", "These further numbers aren't settled. A state at a charge of 0 isn't counted, since some of the charge is in a band. If it is counted, then by HSE06's own states, at 0 and −1, (0/−1) lies 0.10 eV above the valence-band top. The energy of so spread a hole depends on the cell. At its one k-point, the perfect crystal's highest filled level lies 0.25 eV below the valence-band top, and the hole gains up to 0.14 eV by exchange with itself."]}, "run_times": {"this_property": ["Our DFT code, r²SCAN single point (8 atoms, 60 k-points): 5 s on 4 vCPUs (Intel Xeon).", "Our DFT code, HSE06 single point with band energies (8 atoms, 5×5×5 k-mesh, bands at 3 k-points): 59 s on 16 vCPUs (Intel Xeon).", "Our DFT code, r²SCAN single point with band energies (8 atoms, 128 k-points, bands at 4 k-points): 8 s on 4 vCPUs (Intel Xeon).", "Our DFT code, r²SCAN DFPT Γ-point phonons, permittivity and Born charges with their ground state (8 atoms, 128 k-points, 320-point k-mesh for the field's response in a reduced basis): 3.0 min on 16 vCPUs (Intel Xeon).", "pydefect, finite-size charge corrections, 6 runs: 2 s each on 4 vCPUs (AMD EPYC), summing to 12 s.", "Its runs, timed or not, include those on the perfect crystal, and the semilocal search for the defect's structures."]}}